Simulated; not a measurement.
{"formula": "LiAl", "space_group": "Fd-3m", "property": "relaxed structure and ground state", "method": {"name": "vdW-DF2", "program": "VASP 6.6.1", "in_general": "The crystal is relaxed with density functional theory in VASP, a plane-wave PAW code, using vdW-DF2, a nonlocal van der Waals functional, with spin. DFT starts from a learned potential's guess (PET-MAD or PET-OMat) where that lies near the starting structure, and from the starting structure too where the guess goes far. A few collinear magnetic orders are tried wherever a moment survives, and the relaxation keeps the starting symmetry unless such an order lowers it. All this is at 0 K, for perfectly ordered crystals, without zero-point energy, spin–orbit coupling or a Hubbard U. VASP gives the energies, forces and stresses, and our own optimiser moves the atoms and the cell, with the stress corrected for the finite cutoff."}, "structure": {"origin_choice": 2, "cell": {"a": 6.398}, "sites": [["Li", "8a", 0.125, 0.125, 0.125], ["Al", "8b", 0.375, 0.375, 0.375]], "relaxed_in": "vdW-DF2", "starting_structure": "a calculated one from the Materials Project", "before_relaxation": {"space_group": "Fd-3m", "origin_choice": 2, "cell": {"a": 6.327}, "sites": [["Li", "8a", 0.125, 0.125, 0.125], ["Al", "8b", 0.375, 0.375, 0.375]]}}, "values": {"volume_Å3_per_atom": 16.36, "density_g_per_cm3": 1.72, "formation_energy_eV_per_atom": -0.263, "band_gap_eV": 0.0, "magnetic_order": "none"}, "notes_on_the_results": {"notes": ["Relaxed LiAl: space group Fd-3m, 4 atoms in the primitive cell, 16.36 Å³ per atom, 1.72 g/cm³", "Neighbours: Li has 4 Li at 2.77 Å and 10 Al (4 at 2.77 and 6 at 3.20 Å). Al has 10 Li (4 at 2.77 and 6 at 3.20 Å) and 4 Al at 2.77 Å.", "Formation energy: −0.263 eV per atom, from bcc Li (space group Im-3m) and fcc Al (space group Fm-3m).", "Magnetism: no moments survive from a start with parallel spins.", "Band gap (vdW-DF2): none, as the valence and conduction bands overlap, by at least 0.40 eV. The density of states at the Fermi level, averaged over about 0.1 eV, is 0.18 per eV per atom."]}, "run_times": {"this_calculation": ["VASP, vdW-DF2 single point (4 atoms, 4×4×4 k-mesh, spin-polarised, light settings): 8 s on 16 vCPUs (AMD EPYC).", "The learned potential PET-OMat, finite-difference Hessian to precondition DFT's relaxation, 2 runs (4 atoms): 16 to 17 s each on 4 vCPUs (AMD EPYC).", "VASP, vdW-DF2 relaxation, 2 runs (4 atoms): 33 s (7×7×7 k-mesh, 4 steps) and 44 s (12×12×12 k-mesh, 3 steps) on 16 vCPUs.", "VASP, vdW-DF2 single point with band energies (4 atoms, 9×9×9 k-mesh, bands at 275 k-points): 30 s on 16 vCPUs (AMD EPYC).", "Together these used 33 vCPU-minutes."]}}